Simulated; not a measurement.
{"formula": "ScVO4", "space_group": "I4_1/amd", "property": "point defect", "of": {"defect": "interstitial V"}, "method": {"name": "r²SCAN supercell at one k-point, searched from several starting structures in PBEsol, relaxed in VASP, given its energies by single points in our DFT code, corrected for its size, and set against HSE06's band edges, with VASP's changes of energy in a larger supercell of 192 atoms", "program": "VASP 6.6.1 for the supercells' structures, with our DFT code for their energies, our DFT code for the band edges and the permittivity, and pydefect 0.10.1 for the correction", "known_error": "This sort of defect wasn't checked systematically, but donors' levels deeper than 0.1 eV were 0.4 eV from measured ones on average, and anion vacancies' 0.6 eV; formation energies were 0.5 eV off for Schottky and Frenkel pairs, nearly all in halides, and a like calculation of neutral oxygen vacancies was 0.8 eV off; those tests had no larger supercell. All those tests but the oxygen vacancies' had VASP's energies for the supercells, and not our DFT code's. The cells weren't relaxed again in our DFT code, which would usually change the energies only slightly. A capture's relaxation and emission peak are more sensitive to that."}, "notes": ["Those differ slightly, which adds to the error of any difference between the runs, and can by itself fail a check.", "Charges from +5 to +1 were calculated, in a supercell of 72 atoms whose images lie 9.6 Å apart. There, at one mean-value k-point, away from Γ, VASP relaxed 34 defect structures with PBEsol, and then, with r²SCAN, the best at each charge that the defect held. A relaxation stops, often at its first step in the second functional, once it is predicted to gain under 4 meV more in the first or 8 meV in the second, and that gain is counted. One that runs out of steps may have up to 50 meV left. The size correction (after Kumagai and Oba) uses a static permittivity of 13 to 28 by axis.", "The remaining notes are on the crystal's structure and ground state.", "In our tests on thirteen oxides of pentavalent V, the gap in r²SCAN was from 13% narrower than the measured one to 30% wider, and more often wider."], "caution": "Some of these results are doubtful; see the notes after them.", "structure": {"origin_choice": 2, "cell": {"a": 6.781, "c": 6.116}, "sites": [["Sc", "4a", 0, 0.75, 0.125], ["V", "4b", 0, 0.25, 0.375], ["O", "16h", 0, 0.0571, 0.197]], "relaxed_in": "r²SCAN", "starting_structure": "a measured one from the Crystallography Open Database"}, "values": {"host_band_gap_eV": 4.16, "stable_charges": [5, 4, 3, 2, 1, 0], "further_charges_may_be_stable": true, "transition_levels": [{"charges": "+5/+4", "above_valence_band_eV": 1.5, "below_conduction_band_eV": 2.67}, {"charges": "+4/+3", "above_valence_band_eV": 1.54, "below_conduction_band_eV": 2.62}, {"charges": "+3/+2", "above_valence_band_eV": 2.42, "below_conduction_band_eV": 1.74}, {"charges": "+2/+1", "above_valence_band_eV": 3.34, "below_conduction_band_eV": 0.82}, {"charges": "+1/0", "above_valence_band_eV": null, "below_conduction_band_eV": null}], "formation_energy_with_fermi_level_at_valence_band_top_eV": {"+5": -9.37, "+4": -7.87, "+3": -6.33, "+2": -3.91, "+1": -0.57, "0": null}, "formation_energy_with_fermi_level_in_mid_gap_eV": -0.08, "growth_for_these_energies": {"favours_the_defect": "most", "chemical_potentials_from_elements_at_0_K_eV": {"V": -3.08}, "in_equilibrium_with": ["solid Sc₂O₃ from the Materials Project", "solid V₄O₇ from the Materials Project"]}, "opposite_growth": {"chemical_potentials_from_elements_at_0_K_eV": {"V": -6.43}, "in_equilibrium_with": ["O₂ gas at 1000 K and 1 bar", "solid Sc₂O₃ from the Materials Project"], "adds_to_formation_energy_eV": 3.35}, "unpaired_electrons": {"+5": 0, "+4": 1, "+3": 2, "+2": 3, "+1": 2}, "capture_of_a_carrier": {"charge_before": 2, "captures": "hole", "zero_phonon_line_eV": 2.42, "relaxation_energy_eV": 0.59, "mean_phonon_energy_meV": 77, "huang_rhys_factor": null, "classical_barrier_to_nonradiative_capture_eV": null, "emission_peak_if_radiative_eV": 1.83, "emission_width_at_300_K_eV": 0.53}}, "ground_state": {"method": "r²SCAN", "program": "our DFT code", "energy_above_hull_meV_per_atom": 0, "magnetic_order": "none"}, "notes_on_the_results": {"notes": ["Aligned by the mean electrostatic potential, HSE06's valence-band top lies 0.65 eV below r²SCAN's, and its conduction-band bottom 0.53 eV above r²SCAN's, whose gap is 2.99 eV with the supercell's settings. Unless it is said below, a deep level stays put while those edges move, so its depth changes by that edge's shift.", "The formation energies and levels are from single points in our DFT code with r²SCAN, at the same k-point, on the structures that VASP relaxed: the perfect cell's and the defect's at charges of +5, +4, +3, +2 and +1. The elements' energies are our DFT code's too, as the chemical potentials are. The structures, the spins, the orbitals that decide which states count, the band masses, the changes in the larger supercell and the relaxation that follows a capture are VASP's. So are r²SCAN's own gap and band edges above.", "With r²SCAN, VASP also relaxed the states that are stable or nearly so in a larger supercell, of 192 atoms whose images lie 13.6 Å apart, and corrected them likewise. That changed their energies by +0.33 eV at +5, +0.11 eV at +4, +0.06 eV at +3, +0.01 eV at +2 and −0.04 eV at +1. The results include those changes, while the structures, the relaxation that follows a capture and any other state's energy are the first cell's. Counting from the valence-band top, the first cell alone gave (+5/+3) at 1.65 eV; (+3/+2) at 2.47 eV; (+2/+1) at 3.39 eV; (+1/0) not settled.", "The level (+1/0) isn't given: a further electron may well be held like the one before it, but this method can't show how deeply. It isn't known whether the defect can turn negative.", "At a charge of +3, with two unpaired electrons and 76% of the atoms' spin on one V, it has 6 O at 1.94 to 1.98 Å. At a charge of +2, with three unpaired electrons and 70% of the atoms' spin on one V, it has 6 O at 1.97 to 2.03 Å. At a charge of +4, with one unpaired electron and 77% of the atoms' spin on one V, it has 5 O at 1.66 to 1.99 Å, and one V atom has moved 1.3 Å away from it. At a charge of +1, with two unpaired electrons and 61% of the atoms' spin on one V, it has 6 O at 1.97 to 2.09 Å. At a charge of +5, it has 5 O at 1.64 to 1.91 Å, and one V atom has moved 1.3 Å away from it.", "From its element at 0 K, whatever else that would form, it costs 3.08 eV less.", "At a charge of +2 the defect can capture a hole from the valence-band top, which frees 2.42 eV. The atoms then move, by 1.2 amu^½ Å in mass-weighted distance, and give 0.59 eV to phonons, so the emission peaks at 1.83 eV. Of that relaxation, 0.29 eV is the correction for the cell's size, mostly for the ions' polarisation beyond it. The motion and its forces are only those within the cell. By the forces that set off that motion, the phonons' mean energy is 77 meV. That makes the band 0.50 eV wide at half its height in the cold, and 0.53 eV at 300 K. The classical barrier to capture and the Huang–Rhys factor are too sensitive to the small forces that were left on the initial structure to be given. Any error in HSE06's gap passes into these energies. Stiff modes rule the phonons' mean energy, so a Huang–Rhys factor made from it would be a lower bound. This isn't the light of a transition within V's own d or f shells, which wasn't calculated. In our tests in GaN, this method's emission peaks were 0.15 to 0.9 eV too low.", "Where V has a partly filled d or f shell, its levels are less sure, since r²SCAN misplaces such a shell. At a charge of +5 the correction for the cell's size is 3.0 eV. It takes the charge as a point, and hasn't been tested here at so high a charge, so what rests on that state is less sure than usual.", "These numbers aren't settled, and are only for information. With the Fermi level at the valence-band top, the formation energy came out at 3.54 eV or less at a charge of 0. A bound isn't a run's energy, but that of the next charge with a weakly bound carrier added.", "O₂ is taken as no richer than at 1000 K and 1 bar, and all else is at 0 K. With the Fermi level less than 2.11 eV above the valence-band top its energy is below zero, so it would form until it had pushed the Fermi level back.", "The size correction reaches 3.0 eV in the first supercell, so the energy at a charge of +5 and +4 is less sure. The charge +4 is stable by only 0.02 eV, which is within this method's error, so it may not be stable at all. Only its likeliest places were calculated, so a lower one may have been missed. Only the nearest neighbours are listed, so longer bonds may be left out. In such a compound of V, HSE06's gap may be too wide as well as too narrow, and the levels' depths err with it. The edges' error also passes into the formation energies of charged states, and of those with a shallow or localised carrier."]}, "run_times": {"this_property": ["Our DFT code, r²SCAN single point (12 atoms, 4×4×4 k-mesh): 4 s on 4 vCPUs (Intel Xeon).", "Our DFT code, HSE06 single point (12 atoms, 32 k-points): 7 s on 16 vCPUs (AMD EPYC).", "Our DFT code, r²SCAN single point with band energies (12 atoms, 5×5×5 k-mesh, bands at 4 k-points): 4 s on 4 vCPUs (Intel Xeon).", "Our DFT code, r²SCAN DFPT Γ-point phonons, permittivity and Born charges with their ground state (12 atoms, 4×4×4 k-mesh, further k-points of its own for the field's response): 4 s on one H100 GPU.", "pydefect, finite-size charge corrections, 49 runs: 2 to 11 s each on 4 vCPUs, summing to 2.4 min.", "Our DFT code, r²SCAN single point, 6 runs (1 k-point): from 35 s (72 atoms) to 1.7 min (73 atoms, spin-polarised, charged cell) on 4 vCPUs (Intel Xeon), summing to 7.0 min.", "Its runs, timed or not, include those on the perfect crystal, and any on an element, but not those behind its hull of competing phases."]}}